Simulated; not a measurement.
{"formula": "TaVFe2Sb2", "space_group": "Pm", "property": "electric field gradients and quadrupole couplings", "method": {"name": "r²SCAN", "program": "dft", "known_error": "In our tests on 74 crystals, none a known magnet or with a U, 83 quadrupole couplings lay typically 10% from the measured ones, but small ones can be far off, and in four salts with nearly degenerate d orbitals Fe's Mössbauer splittings were mostly 1.6 to 3 times too large."}, "notes": ["The gradients are for atoms at rest. Vzz is the tensor's principal value of largest size. A coupling is the size of eQVzz/h, for the isotope's tabulated quadrupole moment Q (Stone, IAEA, INDC(NDS)-0833, 2021). A site's number counts its element's sites in the structure's order.", "Spin–orbit coupling is left out, which can move the gradients at and beside Ta and Sb. In our tests it moved some heavy elements' by next to nothing, and Bi's in Bi₂Se₃ by over half.", "The gradients are those of the magnetic state, whose order, uneven filling of the orbitals or slight distortion can give a site a gradient or an asymmetry that the structure's symmetry forbids. Where it makes a site's atoms differ, the largest is given. An NQR line leaves out the hyperfine field of that order, which would split it.", "The remaining notes are on the crystal's structure and ground state.", "r²SCAN puts the magnetic metals Cr, Fe and Co too low in energy beside many of their compounds, so one that has been made can seem unstable, most of all where that element is among its competing phases.", "r²SCAN's large moments can open a gap in a chalcogenide or pnictide of Fe, Co or Ni that is really a metal, as FeSe is, though a real gap may also be over twice as wide.", "r²SCAN can choose the wrong magnetic order, or give one to a crystal that really has none."], "caution": "Some of these results are doubtful; see the notes after them.", "structure": {"cell": {"a": 8.281, "b": 4.146, "c": 12.423, "beta": 109.47}, "sites": [["Ta", "1a", 0, 0, 0], ["Ta", "1a", 0.2502, 0, 0.4991], ["Ta", "1a", 0.5015, 0, 0.0007], ["Ta", "1b", 0.1247, 0.5, 0.7488], ["V", "1a", 0.7513, 0, 0.5008], ["V", "1b", 0.3756, 0.5, 0.2511], ["V", "1b", 0.6272, 0.5, 0.7511], ["V", "1b", 0.876, 0.5, 0.25], ["Fe", "1a", 0.0594, 0, 0.6228], ["Fe", "1a", 0.3145, 0, 0.1272], ["Fe", "1a", 0.5661, 0, 0.6255], ["Fe", "1a", 0.814, 0, 0.1279], ["Fe", "1b", 0.188, 0.5, 0.3728], ["Fe", "1b", 0.4405, 0.5, 0.8739], ["Fe", "1b", 0.687, 0.5, 0.3751], ["Fe", "1b", 0.9344, 0.5, 0.8739], ["Sb", "1a", 0.1259, 0, 0.2499], ["Sb", "1a", 0.3788, 0, 0.7491], ["Sb", "1a", 0.6264, 0, 0.2525], ["Sb", "1a", 0.872, 0, 0.7485], ["Sb", "1b", 0.2516, 0.5, 0.0018], ["Sb", "1b", 0.5037, 0.5, 0.5007], ["Sb", "1b", 0.7511, 0.5, 0.0015], ["Sb", "1b", 0.9964, 0.5, 0.497]], "relaxed_in": "r²SCAN", "starting_structure": "a calculated one from the Open Quantum Materials Database"}, "values": {"sites": {"Ta1": {"Vzz_1e21_V_per_m2": -2.23, "asymmetry": 0.67, "isotope": "181Ta", "quadrupole_coupling_size_MHz": 171, "highest_NQR_line_MHz": 34.9}, "Ta2": {"Vzz_1e21_V_per_m2": 1.65, "asymmetry": 0.35, "isotope": "181Ta", "quadrupole_coupling_size_MHz": 127, "highest_NQR_line_MHz": 26.8}, "Ta3": {"Vzz_1e21_V_per_m2": -1.62, "asymmetry": 0.68, "isotope": "181Ta", "quadrupole_coupling_size_MHz": 125, "highest_NQR_line_MHz": 25.4}, "Ta4": {"Vzz_1e21_V_per_m2": -1.97, "asymmetry": 0.44, "isotope": "181Ta", "quadrupole_coupling_size_MHz": 151, "highest_NQR_line_MHz": 31.8}, "V1": {"Vzz_1e21_V_per_m2": -0.24, "asymmetry": 0.59, "isotope": "51V", "quadrupole_coupling_size_MHz": 0.303, "highest_NQR_line_MHz": 0.063}, "V2": {"Vzz_1e21_V_per_m2": 0.48, "asymmetry": 0.04, "isotope": "51V", "quadrupole_coupling_size_MHz": 0.601, "highest_NQR_line_MHz": 0.129}, "V3": {"Vzz_1e21_V_per_m2": -0.27, "asymmetry": 0.58, "isotope": "51V", "quadrupole_coupling_size_MHz": 0.337, "highest_NQR_line_MHz": 0.07}, "V4": {"Vzz_1e21_V_per_m2": -0.3, "asymmetry": 0.78, "isotope": "51V", "quadrupole_coupling_size_MHz": 0.381, "highest_NQR_line_MHz": 0.076}, "Fe1": {"Vzz_1e21_V_per_m2": 2.3, "asymmetry": 0.02}, "Fe2": {"Vzz_1e21_V_per_m2": -2.39, "asymmetry": 0.85}, "Fe3": {"Vzz_1e21_V_per_m2": -2.37, "asymmetry": 0.05}, "Fe4": {"Vzz_1e21_V_per_m2": -2.41, "asymmetry": 0.92}, "Fe5": {"Vzz_1e21_V_per_m2": 2.4, "asymmetry": 0.92}, "Fe6": {"Vzz_1e21_V_per_m2": 2.29, "asymmetry": 0.05}, "Fe7": {"Vzz_1e21_V_per_m2": -0.154, "asymmetry": 0.64}, "Fe8": {"Vzz_1e21_V_per_m2": 2.35, "asymmetry": 0.12}, "Sb1": {"Vzz_1e21_V_per_m2": -2.15, "asymmetry": 0.17, "Vzz_axis": "at 54° to its shortest bond (to Fe)", "isotope": "121Sb", "quadrupole_coupling_size_MHz": 28.2, "highest_NQR_line_MHz": 8.42}, "Sb2": {"Vzz_1e21_V_per_m2": 2.57, "asymmetry": 0.83, "Vzz_axis": "towards a neighbouring Fe", "isotope": "121Sb", "quadrupole_coupling_size_MHz": 33.8, "highest_NQR_line_MHz": 9.18}, "Sb3": {"Vzz_1e21_V_per_m2": 1.03, "asymmetry": 0.91, "Vzz_axis": "along a", "isotope": "121Sb", "quadrupole_coupling_size_MHz": 13.5, "highest_NQR_line_MHz": 3.63}, "Sb4": {"Vzz_1e21_V_per_m2": -2.27, "asymmetry": 0.14, "Vzz_axis": "towards a neighbouring Fe", "isotope": "121Sb", "quadrupole_coupling_size_MHz": 29.8, "highest_NQR_line_MHz": 8.89}, "Sb5": {"Vzz_1e21_V_per_m2": -2.34, "asymmetry": 0.22, "Vzz_axis": "along b", "isotope": "121Sb", "quadrupole_coupling_size_MHz": 30.8, "highest_NQR_line_MHz": 9.15}, "Sb6": {"Vzz_1e21_V_per_m2": 2.26, "asymmetry": 0.34, "Vzz_axis": "at 87° to its shortest bond (to Fe)", "isotope": "121Sb", "quadrupole_coupling_size_MHz": 29.7, "highest_NQR_line_MHz": 8.71}, "Sb7": {"Vzz_1e21_V_per_m2": 1.86, "asymmetry": 0.45, "Vzz_axis": "at 52° to its shortest bond (to Fe)", "isotope": "121Sb", "quadrupole_coupling_size_MHz": 24.4, "highest_NQR_line_MHz": 7.05}, "Sb8": {"Vzz_1e21_V_per_m2": -1.99, "asymmetry": 0.41, "Vzz_axis": "towards a neighbouring Fe", "isotope": "121Sb", "quadrupole_coupling_size_MHz": 26.1, "highest_NQR_line_MHz": 7.59}}}, "ground_state": {"method": "r²SCAN", "program": "dft", "energy_above_hull_meV_per_atom": 48, "magnetic_order": "ferrimagnetic"}, "notes_on_the_results": {"notes": ["By Löwdin's projections, Sb2's p orbital along the axis of Vzz holds 1.22 electrons, and the two across it 1.23 each on average; Sb4's p orbital along the axis of Vzz holds 1.25 electrons, and the two across it 1.24 each on average; Sb5's p orbital along the axis of Vzz holds 1.22 electrons, and the two across it 1.22 each on average. These counts move charge from anions to cations, so they compare only between sites with like neighbours, and to about 0.03 electron. In our tests an imbalance of under 0.2 electron followed the gradient poorly.", "Where the asymmetry is near 1, Vzz's sign and axis say little.", "The remaining notes are on the crystal's structure and ground state.", "The ground state's band edges weren't searched for again with spin–orbit coupling, so its gap with that may be too wide."]}, "run_times": {"this_property": ["r²SCAN single point with electric field gradients (24 atoms, 120 k-points, spin-polarised): 5.7 min on 16 vCPUs (AMD EPYC).", "r²SCAN single point (24 atoms, 120 k-points, spin-polarised): 5.7 min on 16 vCPUs (AMD EPYC).", "Together these used 3.0 vCPU-hours."]}}